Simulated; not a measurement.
{"material": "amorphous Ta₀.₈Ge₀.₂O₂.₄ on 4H-SiC", "family": "amorphous insulators on GaN and silicon carbide", "design": {"channel": "4H-SiC", "host": "Ta", "guest": "Ge", "share": 0.2, "nitrogen": 0}, "what": "one periodic stack of amorphous Ta₀.₈Ge₀.₂O₂.₄ and 4H-SiC(0001), with two interfaces", "formula": "Ta24C120Ge6H24O84Si120", "method": "Quenched from the melt with the learned potential PET-MAD, and partly relaxed in r²SCAN with the channel's inner planes held. The barriers use this stack's line-up, HSE06 edges for the channel, and dielectric-dependent PBE0 edges for the vibrating glass. The channel is two mirrored halves, whose backs are capped with hydrogen and face each other across a gap.", "check_against_measurements": {"summary": "Barriers for holes were compared with 18 photoemission values from three groups, mostly of simple oxides on GaN. A change of insulator within one group's values was 0.63 eV off, against 1.03 eV for predicting no change, but among the metal oxides alone it was hardly better than predicting no change. Barriers for electrons failed the same check (1.6 eV off, no better than no change), and oxynitrides, the interface's own dipole and the other properties are unchecked.", "properties": {"barrier for holes": {"bar": "missed, with an error in a change of 0.63 eV, where 0.5 was allowed and predicting no change gives 1.03", "least_change_taken_as_resolved": "0.65 eV"}}, "failed": {"barrier for electrons": "an error in a change of 1.63 eV, against a bar of 0.50 and 1.60 for predicting no change"}}, "known_limit": "Against 12 measured cases on GaN and SiC, ten of this method's conduction edges were within about 0.8 eV, as often high as low. MgO's was about 3 eV too low, and that of an oxide of Al and Ti 1.5 eV too high. So a change in the barrier for electrons between insulators was no better than predicting none.", "caveats": ["By our own rule, a cell is partly crystallised if its cations' strongest Bragg peak is over half a perfect crystal's. Glassy ones have 0.15 to 0.4 of it, and some lie between.", "The hybrid's gaps of these glasses can miss those of real films by about 2 eV either way. Silica's is 9.9 eV against a measured 8.9 (Afanas'ev and Stesmans, 2000), and MgO's barriers on GaN are 2.3 eV for holes and 0.1 for electrons, against a measured 1.2 and 2.8 (Supardan and colleagues, 2019)."], "quench_ps": 14.1, "partly_crystallised": false, "strongest_bragg_peak_of_the_cations": 0.254, "barriers_ev": {"electrons": 0.305, "holes": 2.348}, "r2scan_gap_at_one_k_point_ev": 2.316, "largest_force_left_ev_angstrom": 0.078, "structure_from_learned_potential": {"lattice_angstrom": [[9.228, 5.328, 0.0], [-9.228, 5.328, 0.0], [0.0, 0.0, 45.631]], "sites_fractional": [["Si", 0.9998, 0.5054, 0.6002], ["Si", 0.1708, 0.8452, 0.6035], ["Si", 0.0029, 0.0061, 0.6005], ["Si", 0.1682, 0.3411, 0.6016], ["Si", 0.331, 0.6685, 0.6023], ["Si", 0.3365, 0.172, 0.601], ["Si", 0.5035, 0.5052, 0.6005], ["Si", 0.6701, 0.8412, 0.5998], ["Si", 0.5035, 0.0044, 0.6006], ["Si", 0.6698, 0.341, 0.6008], ["Si", 0.8359, 0.678, 0.6005], ["Si", 0.8362, 0.1734, 0.5996], ["C", 0.1675, 0.6744, 0.5883], ["C", 0.3369, 0.0053, 0.5874], ["C", 0.1691, 0.1729, 0.5878], ["C", 0.3358, 0.5049, 0.5874], ["C", 0.4998, 0.8352, 0.5876], ["C", 0.502, 0.3376, 0.5871], ["C", 0.6684, 0.6731, 0.5865], ["C", 0.837, 0.0062, 0.5862], ["C", 0.6683, 0.1728, 0.5866], ["C", 0.8347, 0.5084, 0.587], ["C", 0.0038, 0.8401, 0.5871], ["C", 0.0022, 0.3394, 0.5863], ["Si", 0.1669, 0.6685, 0.5463], ["Si", 0.3337, 0.0006, 0.5459], ["Si", 0.1669, 0.1678, 0.5459], ["Si", 0.3336, 0.5009, 0.5459], ["Si", 0.4994, 0.833, 0.5458], ["Si", 0.5002, 0.3336, 0.5456], ["Si", 0.6668, 0.6677, 0.5453], ["Si", 0.8342, 0.001, 0.5452], ["Si", 0.6666, 0.1678, 0.5455], ["Si", 0.8336, 0.5016, 0.5456], ["Si", 0.0009, 0.8341, 0.5457], ["Si", 0.0005, 0.3343, 0.5454], ["C", 0.1667, 0.5, 0.5317], ["C", 0.3333, 0.8333, 0.5317], ["C", 0.1667, 1.0, 0.5317], ["C", 0.3333, 0.3333, 0.5317], ["C", 0.5, 0.6667, 0.5317], ["C", 0.5, 0.1667, 0.5317], ["C", 0.6667, 0.5, 0.5317], ["C", 0.8333, 0.8333, 0.5317], ["C", 0.6667, 1.0, 0.5317], ["C", 0.8333, 0.3333, 0.5317], ["C", 0.0, 0.6667, 0.5317], ["C", 0.0, 0.1667, 0.5317], ["Si", 0.1667, 0.5, 0.4902], ["Si", 0.3333, 0.8333, 0.4902], ["Si", 0.1667, 1.0, 0.4902], ["Si", 0.3333, 0.3333, 0.4902], ["Si", 0.5, 0.6667, 0.4902], ["Si", 0.5, 0.1667, 0.4902], ["Si", 0.6667, 0.5, 0.4902], ["Si", 0.8333, 0.8333, 0.4902], ["Si", 0.6667, 1.0, 0.4902], ["Si", 0.8333, 0.3333, 0.4902], ["Si", 0.0, 0.6667, 0.4902], ["Si", 0.0, 0.1667, 0.4902], ["C", 0.1667, 0.6667, 0.4764], ["C", 0.3333, 0.0, 0.4764], ["C", 0.1667, 0.1667, 0.4764], ["C", 0.3333, 0.5, 0.4764], ["C", 0.5, 0.8333, 0.4764], ["C", 0.5, 0.3333, 0.4764], ["C", 0.6667, 0.6667, 0.4764], ["C", 0.8333, 0.0, 0.4764], ["C", 0.6667, 0.1667, 0.4764], ["C", 0.8333, 0.5, 0.4764], ["C", 0.0, 0.8333, 0.4764], ["C", 0.0, 0.3333, 0.4764], ["Si", 0.1667, 0.6667, 0.435], ["Si", 0.3333, 0.0, 0.435], ["Si", 0.1667, 0.1667, 0.435], ["Si", 0.3333, 0.5, 0.435], ["Si", 0.5, 0.8333, 0.435], ["Si", 0.5, 0.3333, 0.435], ["Si", 0.6667, 0.6667, 0.435], ["Si", 0.8333, 0.0, 0.435], ["Si", 0.6667, 0.1667, 0.435], ["Si", 0.8333, 0.5, 0.435], ["Si", 0.0, 0.8333, 0.435], ["Si", 0.0, 0.3333, 0.435], ["C", 1.0, 0.5, 0.4214], ["C", 0.1667, 0.8333, 0.4214], ["C", 0.0, 0.0, 0.4214], ["C", 0.1667, 0.3333, 0.4214], ["C", 0.3333, 0.6667, 0.4214], ["C", 0.3333, 0.1667, 0.4214], ["C", 0.5, 0.5, 0.4214], ["C", 0.6667, 0.8333, 0.4214], ["C", 0.5, 1.0, 0.4214], ["C", 0.6667, 0.3333, 0.4214], ["C", 0.8333, 0.6667, 0.4214], ["C", 0.8333, 0.1667, 0.4214], ["Si", 1.0, 0.5, 0.3798], ["Si", 0.1667, 0.8333, 0.3798], ["Si", 0.0, 0.0, 0.3798], ["Si", 0.1667, 0.3333, 0.3798], ["Si", 0.3333, 0.6667, 0.3798], ["Si", 0.3333, 0.1667, 0.3798], ["Si", 0.5, 0.5, 0.3798], ["Si", 0.6667, 0.8333, 0.3798], ["Si", 0.5, 1.0, 0.3798], ["Si", 0.6667, 0.3333, 0.3798], ["Si", 0.8333, 0.6667, 0.3798], ["Si", 0.8333, 0.1667, 0.3798], ["C", 0.1667, 0.6667, 0.366], ["C", 0.3333, 0.0, 0.366], ["C", 0.1667, 0.1667, 0.366], ["C", 0.3333, 0.5, 0.366], ["C", 0.5, 0.8333, 0.366], ["C", 0.5, 0.3333, 0.366], ["C", 0.6667, 0.6667, 0.366], ["C", 0.8333, 0.0, 0.366], ["C", 0.6667, 0.1667, 0.366], ["C", 0.8333, 0.5, 0.366], ["C", 0.0, 0.8333, 0.366], ["C", 0.0, 0.3333, 0.366], ["H", 0.1667, 0.6667, 0.3426], ["H", 0.3333, 0.0, 0.3426], ["H", 0.1667, 0.1667, 0.3426], ["H", 0.3333, 0.5, 0.3426], ["H", 0.5, 0.8333, 0.3426], ["H", 0.5, 0.3333, 0.3426], ["H", 0.6667, 0.6667, 0.3426], ["H", 0.8333, 0.0, 0.3426], ["H", 0.6667, 0.1667, 0.3426], ["H", 0.8333, 0.5, 0.3426], ["H", 0.0, 0.8333, 0.3426], ["H", 0.0, 0.3333, 0.3426], ["Si", 0.9916, 0.4926, 0.9959], ["Si", 0.1639, 0.836, 1.0], ["Si", 0.0017, 0.005, 0.0031], ["Si", 0.1668, 0.3354, 0.001], ["Si", 0.3287, 0.6672, 0.9991], ["Si", 0.3339, 0.1717, 0.0006], ["Si", 0.4964, 0.5004, 0.0006], ["Si", 0.6675, 0.837, 0.9989], ["Si", 0.499, 0.0066, 0.9988], ["Si", 0.6612, 0.3347, 0.0008], ["Si", 0.8319, 0.6695, 0.0013], ["Si", 0.833, 0.1699, 0.0002], ["C", 0.1597, 0.6646, 0.0116], ["C", 0.3313, 0.0018, 0.0134], ["C", 0.1684, 0.1705, 0.015], ["C", 0.332, 0.5039, 0.0142], ["C", 0.4985, 0.8364, 0.0118], ["C", 0.4976, 0.3361, 0.0152], ["C", 0.6647, 0.6689, 0.0132], ["C", 0.8317, 0.0024, 0.0139], ["C", 0.6658, 0.1687, 0.014], ["C", 0.8322, 0.5013, 0.0126], ["C", 0.9986, 0.8347, 0.0151], ["C", 0.9994, 0.3354, 0.0134], ["Si", 0.1646, 0.6654, 0.0542], ["Si", 0.3331, 0.0003, 0.055], ["Si", 0.1675, 0.1677, 0.0558], ["Si", 0.3331, 0.5009, 0.0553], ["Si", 0.4998, 0.834, 0.0543], ["Si", 0.4995, 0.3337, 0.0557], ["Si", 0.6662, 0.6671, 0.055], ["Si", 0.8325, 0.0003, 0.0553], ["Si", 0.6663, 0.1667, 0.0551], ["Si", 0.8339, 0.5002, 0.0546], ["Si", 0.0, 0.8332, 0.0558], ["Si", 0.9999, 0.3344, 0.0549], ["C", 0.1667, 0.5, 0.0689], ["C", 0.3333, 0.8333, 0.0689], ["C", 0.1667, 1.0, 0.0689], ["C", 0.3333, 0.3333, 0.0689], ["C", 0.5, 0.6667, 0.0689], ["C", 0.5, 0.1667, 0.0689], ["C", 0.6667, 0.5, 0.0689], ["C", 0.8333, 0.8333, 0.0689], ["C", 0.6667, 1.0, 0.0689], ["C", 0.8333, 0.3333, 0.0689], ["C", 0.0, 0.6667, 0.0689], ["C", 0.0, 0.1667, 0.0689], ["Si", 0.1667, 0.5, 0.1104], ["Si", 0.3333, 0.8333, 0.1104], ["Si", 0.1667, 1.0, 0.1104], ["Si", 0.3333, 0.3333, 0.1104], ["Si", 0.5, 0.6667, 0.1104], ["Si", 0.5, 0.1667, 0.1104], ["Si", 0.6667, 0.5, 0.1104], ["Si", 0.8333, 0.8333, 0.1104], ["Si", 0.6667, 1.0, 0.1104], ["Si", 0.8333, 0.3333, 0.1104], ["Si", 0.0, 0.6667, 0.1104], ["Si", 0.0, 0.1667, 0.1104], ["C", 0.1667, 0.6667, 0.1242], ["C", 0.3333, 0.0, 0.1242], ["C", 0.1667, 0.1667, 0.1242], ["C", 0.3333, 0.5, 0.1242], ["C", 0.5, 0.8333, 0.1242], ["C", 0.5, 0.3333, 0.1242], ["C", 0.6667, 0.6667, 0.1242], ["C", 0.8333, 0.0, 0.1242], ["C", 0.6667, 0.1667, 0.1242], ["C", 0.8333, 0.5, 0.1242], ["C", 0.0, 0.8333, 0.1242], ["C", 0.0, 0.3333, 0.1242], ["Si", 0.1667, 0.6667, 0.1655], ["Si", 0.3333, 0.0, 0.1655], ["Si", 0.1667, 0.1667, 0.1655], ["Si", 0.3333, 0.5, 0.1655], ["Si", 0.5, 0.8333, 0.1655], ["Si", 0.5, 0.3333, 0.1655], ["Si", 0.6667, 0.6667, 0.1655], ["Si", 0.8333, 0.0, 0.1655], ["Si", 0.6667, 0.1667, 0.1655], ["Si", 0.8333, 0.5, 0.1655], ["Si", 0.0, 0.8333, 0.1655], ["Si", 0.0, 0.3333, 0.1655], ["C", 1.0, 0.5, 0.1792], ["C", 0.1667, 0.8333, 0.1792], ["C", 0.0, 0.0, 0.1792], ["C", 0.1667, 0.3333, 0.1792], ["C", 0.3333, 0.6667, 0.1792], ["C", 0.3333, 0.1667, 0.1792], ["C", 0.5, 0.5, 0.1792], ["C", 0.6667, 0.8333, 0.1792], ["C", 0.5, 1.0, 0.1792], ["C", 0.6667, 0.3333, 0.1792], ["C", 0.8333, 0.6667, 0.1792], ["C", 0.8333, 0.1667, 0.1792], ["Si", 1.0, 0.5, 0.2207], ["Si", 0.1667, 0.8333, 0.2207], ["Si", 0.0, 0.0, 0.2207], ["Si", 0.1667, 0.3333, 0.2207], ["Si", 0.3333, 0.6667, 0.2207], ["Si", 0.3333, 0.1667, 0.2207], ["Si", 0.5, 0.5, 0.2207], ["Si", 0.6667, 0.8333, 0.2207], ["Si", 0.5, 1.0, 0.2207], ["Si", 0.6667, 0.3333, 0.2207], ["Si", 0.8333, 0.6667, 0.2207], ["Si", 0.8333, 0.1667, 0.2207], ["C", 0.1667, 0.6667, 0.2345], ["C", 0.3333, 0.0, 0.2345], ["C", 0.1667, 0.1667, 0.2345], ["C", 0.3333, 0.5, 0.2345], ["C", 0.5, 0.8333, 0.2345], ["C", 0.5, 0.3333, 0.2345], ["C", 0.6667, 0.6667, 0.2345], ["C", 0.8333, 0.0, 0.2345], ["C", 0.6667, 0.1667, 0.2345], ["C", 0.8333, 0.5, 0.2345], ["C", 0.0, 0.8333, 0.2345], ["C", 0.0, 0.3333, 0.2345], ["H", 0.1667, 0.6667, 0.258], ["H", 0.3333, 0.0, 0.258], ["H", 0.1667, 0.1667, 0.258], ["H", 0.3333, 0.5, 0.258], ["H", 0.5, 0.8333, 0.258], ["H", 0.5, 0.3333, 0.258], ["H", 0.6667, 0.6667, 0.258], ["H", 0.8333, 0.0, 0.258], ["H", 0.6667, 0.1667, 0.258], ["H", 0.8333, 0.5, 0.258], ["H", 0.0, 0.8333, 0.258], ["H", 0.0, 0.3333, 0.258], ["O", 0.1671, 0.3581, 0.6369], ["O", 0.8266, 0.0392, 0.7366], ["O", 0.3516, 0.0273, 0.6946], ["O", 0.1693, 0.6553, 0.6903], ["O", 0.1787, 0.6571, 0.9077], ["O", 0.2249, 0.819, 0.862], ["O", 0.4568, 0.5022, 0.7517], ["Ta", 0.5042, 0.1812, 0.9372], ["O", 0.9063, 0.2784, 0.7626], ["Ta", 0.67, 0.0294, 0.6632], ["O", 0.8123, 0.5066, 0.6791], ["O", 0.8435, 0.6915, 0.9647], ["Ta", 0.0505, 0.6676, 0.8799], ["O", 0.8971, 0.4911, 0.7284], ["O", 0.1793, 0.3341, 0.9655], ["O", 0.3931, 0.5426, 0.8076], ["O", 0.3516, 0.9712, 0.7568], ["Ta", 0.2093, 0.8029, 0.7752], ["O", 0.8079, 0.7749, 0.7326], ["Ta", 0.716, 0.0023, 0.8239], ["O", 0.5695, 0.78, 0.7504], ["O", 0.1289, 0.2311, 0.7971], ["O", 0.6226, 0.3006, 0.7806], ["Ge", 0.3239, 0.6646, 0.9258], ["O", 0.323, 0.8185, 0.8076], ["Ta", 0.4041, 0.9335, 0.8427], ["O", 0.4967, 0.0309, 0.9633], ["O", 0.104, 0.0071, 0.8721], ["O", 0.6915, 0.8652, 0.6357], ["O", 0.9076, 0.936, 0.9179], ["Ta", 0.8662, 0.6071, 0.8139], ["O", 0.011, 0.0055, 0.9675], ["O", 0.23, 0.1937, 0.69], ["O", 0.623, 0.1884, 0.7319], ["O", 0.8412, 0.9677, 0.8499], ["O", 0.4029, 0.2888, 0.8093], ["O", 0.8509, 0.0655, 0.7947], ["O", 0.1549, 0.3049, 0.7398], ["O", 0.7089, 0.204, 0.6792], ["O", 0.1814, 0.6371, 0.755], ["O", 0.5214, 0.4255, 0.6956], ["Ge", 0.077, 0.621, 0.7222], ["O", 0.4806, 0.4899, 0.9651], ["O", 0.6434, 0.3267, 0.9659], ["O", 0.4201, 0.12, 0.8518], ["O", 0.5709, 0.0771, 0.8146], ["O", 0.3305, 0.5103, 0.9152], ["Ge", 0.8427, 0.3722, 0.662], ["O", 0.6061, 0.818, 0.807], ["O", 0.9935, 0.496, 0.6362], ["O", 0.3139, 0.6621, 0.9637], ["O", 0.3328, 0.1687, 0.6369], ["O", 0.6959, 0.7698, 0.8909], ["Ta", 0.9898, 0.8482, 0.9446], ["Ta", 0.272, 0.3556, 0.823], ["O", 0.6798, 0.8437, 0.9629], ["Ta", 0.8931, 0.8693, 0.8759], ["Ta", 0.2209, 0.0416, 0.6681], ["O", 0.7049, 0.7182, 0.6817], ["Ta", 0.965, 0.3621, 0.8627], ["O", 0.877, 0.4926, 0.7859], ["O", 0.5659, 0.9051, 0.6955], ["O", 0.1792, 0.8787, 0.6387], ["O", 0.0827, 0.7849, 0.7357], ["O", 0.9063, 0.7201, 0.8543], ["O", 0.9938, 0.2978, 0.9008], ["Ge", 0.9902, 0.876, 0.7253], ["O", 0.136, 0.3929, 0.8451], ["O", 0.1885, 0.1909, 0.9163], ["O", 0.8131, 0.2088, 0.8452], ["O", 0.9902, 0.7655, 0.9067], ["O", 0.0456, 0.7742, 0.7974], ["O", 0.8374, 0.1784, 0.9646], ["O", 0.1487, 0.8445, 0.9637], ["O", 0.7579, 0.0753, 0.9145], ["O", 0.8278, 0.6981, 0.6368], ["O", 0.5201, 0.0005, 0.6363], ["Ta", 0.0017, 0.1583, 0.7625], ["O", 0.018, 0.8981, 0.6866], ["O", 0.3012, 0.4843, 0.6929], ["O", 0.5484, 0.9134, 0.8581], ["O", 0.9981, 0.5483, 0.8429], ["O", 0.7188, 0.6384, 0.7955], ["Ta", 0.5535, 0.6483, 0.7811], ["O", 0.6827, 0.2557, 0.9166], ["Ta", 0.3281, 0.3621, 0.9378], ["Ta", 0.6838, 0.887, 0.922], ["O", 0.3475, 0.1889, 0.9646], ["O", 0.3187, 0.3078, 0.8606], ["O", 0.0036, 0.0004, 0.637], ["O", 0.9142, 0.4705, 0.8934], ["O", 0.9656, 0.458, 0.9599], ["Ta", 0.5559, 0.2603, 0.8186], ["O", 0.3104, 0.6515, 0.6379], ["O", 0.379, 0.2262, 0.7389], ["O", 0.6841, 0.3607, 0.6368], ["O", 0.4841, 0.8194, 0.9173], ["O", 0.7023, 0.4307, 0.8345], ["Ta", 0.7808, 0.3393, 0.7541], ["O", 0.4606, 0.3198, 0.9151], ["O", 0.8288, 0.1752, 0.6351], ["O", 0.9914, 0.3757, 0.6818], ["O", 0.5219, 0.5062, 0.636], ["Ge", 0.8475, 0.863, 0.6579], ["Ta", 0.8653, 0.2944, 0.9302], ["Ta", 0.337, 0.3616, 0.7201], ["O", 0.0579, 0.0198, 0.75], ["Ta", 0.6992, 0.8696, 0.7186], ["O", 0.3595, 0.0499, 0.9097], ["Ta", 0.6543, 0.5268, 0.6671], ["Ta", 0.2837, 0.1514, 0.8861], ["O", 0.8247, 0.9893, 0.681], ["Ta", 0.1796, 0.5003, 0.6659], ["Ge", 0.434, 0.1055, 0.7289]]}, "structure_after_r2scan": {"lattice_angstrom": [[9.228, 5.328, 0.0], [-9.228, 5.328, 0.0], [0.0, 0.0, 45.631]], "sites_fractional": [["Si", 0.9997, 0.5002, 0.6001], ["Si", 0.1695, 0.838, 0.6023], ["Si", 0.0026, 0.0013, 0.6004], ["Si", 0.1679, 0.3356, 0.6009], ["Si", 0.3306, 0.6635, 0.6021], ["Si", 0.3353, 0.1663, 0.6008], ["Si", 0.5033, 0.5008, 0.6003], ["Si", 0.6697, 0.8371, 0.5995], ["Si", 0.5033, 0.9998, 0.6005], ["Si", 0.6683, 0.3364, 0.6004], ["Si", 0.8354, 0.6729, 0.6001], ["Si", 0.8358, 0.1702, 0.5997], ["C", 0.1671, 0.6693, 0.5881], ["C", 0.3366, 0.0008, 0.5873], ["C", 0.1685, 0.1682, 0.5877], ["C", 0.3358, 0.5008, 0.5873], ["C", 0.4991, 0.831, 0.5875], ["C", 0.5006, 0.3329, 0.587], ["C", 0.668, 0.6694, 0.5865], ["C", 0.8369, 0.0033, 0.5865], ["C", 0.6677, 0.1688, 0.5868], ["C", 0.8345, 0.5041, 0.5871], ["C", 0.0029, 0.8357, 0.5868], ["C", 0.0019, 0.3352, 0.5862], ["Si", 0.1667, 0.6674, 0.5461], ["Si", 0.334, 0.9999, 0.5458], ["Si", 0.1668, 0.1669, 0.5458], ["Si", 0.3338, 0.5003, 0.5458], ["Si", 0.4992, 0.8321, 0.5457], ["Si", 0.4998, 0.3327, 0.5455], ["Si", 0.6667, 0.6671, 0.5453], ["Si", 0.8344, 0.0007, 0.5453], ["Si", 0.6665, 0.1671, 0.5455], ["Si", 0.8336, 0.501, 0.5455], ["Si", 0.0006, 0.8334, 0.5455], ["Si", 0.0003, 0.3335, 0.5453], ["C", 0.1667, 0.5, 0.5317], ["C", 0.3333, 0.8333, 0.5317], ["C", 0.1667, 1.0, 0.5317], ["C", 0.3333, 0.3333, 0.5317], ["C", 0.5, 0.6667, 0.5317], ["C", 0.5, 0.1667, 0.5317], ["C", 0.6667, 0.5, 0.5317], ["C", 0.8333, 0.8333, 0.5317], ["C", 0.6667, 1.0, 0.5317], ["C", 0.8333, 0.3333, 0.5317], ["C", 0.0, 0.6667, 0.5317], ["C", 0.0, 0.1667, 0.5317], ["Si", 0.1667, 0.5, 0.4902], ["Si", 0.3333, 0.8333, 0.4902], ["Si", 0.1667, 1.0, 0.4902], ["Si", 0.3333, 0.3333, 0.4902], ["Si", 0.5, 0.6667, 0.4902], ["Si", 0.5, 0.1667, 0.4902], ["Si", 0.6667, 0.5, 0.4902], ["Si", 0.8333, 0.8333, 0.4902], ["Si", 0.6667, 1.0, 0.4902], ["Si", 0.8333, 0.3333, 0.4902], ["Si", 0.0, 0.6667, 0.4902], ["Si", 0.0, 0.1667, 0.4902], ["C", 0.1667, 0.6667, 0.4764], ["C", 0.3333, 0.0, 0.4764], ["C", 0.1667, 0.1667, 0.4764], ["C", 0.3333, 0.5, 0.4764], ["C", 0.5, 0.8333, 0.4764], ["C", 0.5, 0.3333, 0.4764], ["C", 0.6667, 0.6667, 0.4764], ["C", 0.8333, 0.0, 0.4764], ["C", 0.6667, 0.1667, 0.4764], ["C", 0.8333, 0.5, 0.4764], ["C", 0.0, 0.8333, 0.4764], ["C", 0.0, 0.3333, 0.4764], ["Si", 0.1667, 0.6667, 0.435], ["Si", 0.3333, 0.0, 0.435], ["Si", 0.1667, 0.1667, 0.435], ["Si", 0.3333, 0.5, 0.435], ["Si", 0.5, 0.8333, 0.435], ["Si", 0.5, 0.3333, 0.435], ["Si", 0.6667, 0.6667, 0.435], ["Si", 0.8333, 0.0, 0.435], ["Si", 0.6667, 0.1667, 0.435], ["Si", 0.8333, 0.5, 0.435], ["Si", 0.0, 0.8333, 0.435], ["Si", 0.0, 0.3333, 0.435], ["C", 1.0, 0.5, 0.4214], ["C", 0.1667, 0.8333, 0.4214], ["C", 0.0, 0.0, 0.4214], ["C", 0.1667, 0.3333, 0.4214], ["C", 0.3333, 0.6667, 0.4214], ["C", 0.3333, 0.1667, 0.4214], ["C", 0.5, 0.5, 0.4214], ["C", 0.6667, 0.8333, 0.4214], ["C", 0.5, 1.0, 0.4214], ["C", 0.6667, 0.3333, 0.4214], ["C", 0.8333, 0.6667, 0.4214], ["C", 0.8333, 0.1667, 0.4214], ["Si", 1.0, 0.5, 0.3798], ["Si", 0.1667, 0.8333, 0.3798], ["Si", 0.0, 0.0, 0.3798], ["Si", 0.1667, 0.3333, 0.3798], ["Si", 0.3333, 0.6667, 0.3798], ["Si", 0.3333, 0.1667, 0.3798], ["Si", 0.5, 0.5, 0.3798], ["Si", 0.6667, 0.8333, 0.3798], ["Si", 0.5, 1.0, 0.3798], ["Si", 0.6667, 0.3333, 0.3798], ["Si", 0.8333, 0.6667, 0.3798], ["Si", 0.8333, 0.1667, 0.3798], ["C", 0.1667, 0.6667, 0.366], ["C", 0.3333, 0.0, 0.366], ["C", 0.1667, 0.1667, 0.366], ["C", 0.3333, 0.5, 0.366], ["C", 0.5, 0.8333, 0.366], ["C", 0.5, 0.3333, 0.366], ["C", 0.6667, 0.6667, 0.366], ["C", 0.8333, 0.0, 0.366], ["C", 0.6667, 0.1667, 0.366], ["C", 0.8333, 0.5, 0.366], ["C", 0.0, 0.8333, 0.366], ["C", 0.0, 0.3333, 0.366], ["H", 0.1667, 0.6667, 0.3426], ["H", 0.3333, 0.0, 0.3426], ["H", 0.1667, 0.1667, 0.3426], ["H", 0.3333, 0.5, 0.3426], ["H", 0.5, 0.8333, 0.3426], ["H", 0.5, 0.3333, 0.3426], ["H", 0.6667, 0.6667, 0.3426], ["H", 0.8333, 0.0, 0.3426], ["H", 0.6667, 0.1667, 0.3426], ["H", 0.8333, 0.5, 0.3426], ["H", 0.0, 0.8333, 0.3426], ["H", 0.0, 0.3333, 0.3426], ["Si", 0.9911, 0.4875, 0.996], ["Si", 0.1642, 0.8318, 0.0], ["Si", 0.0005, 0.9998, 0.0024], ["Si", 0.166, 0.3305, 0.0006], ["Si", 0.3286, 0.6628, 0.9991], ["Si", 0.3335, 0.1669, 0.0008], ["Si", 0.4955, 0.4958, 0.0003], ["Si", 0.6665, 0.8323, 0.9989], ["Si", 0.4986, 0.0016, 0.9993], ["Si", 0.6608, 0.3308, 0.0008], ["Si", 0.8312, 0.665, 0.0012], ["Si", 0.8322, 0.1647, 0.0004], ["C", 0.1599, 0.6609, 0.0115], ["C", 0.3311, 0.998, 0.0135], ["C", 0.1671, 0.1658, 0.0146], ["C", 0.3312, 0.4996, 0.014], ["C", 0.4981, 0.8322, 0.0118], ["C", 0.4974, 0.3324, 0.0151], ["C", 0.6639, 0.6647, 0.013], ["C", 0.8313, 0.9979, 0.0137], ["C", 0.6657, 0.1653, 0.0139], ["C", 0.8318, 0.4975, 0.0124], ["C", 0.9983, 0.8308, 0.0149], ["C", 0.9991, 0.331, 0.0133], ["Si", 0.1645, 0.6647, 0.0542], ["Si", 0.3329, 0.9996, 0.055], ["Si", 0.1672, 0.1668, 0.0556], ["Si", 0.3329, 0.4999, 0.0551], ["Si", 0.4998, 0.8332, 0.0544], ["Si", 0.4993, 0.3331, 0.0556], ["Si", 0.6659, 0.6662, 0.0549], ["Si", 0.8325, 0.9995, 0.0552], ["Si", 0.6663, 0.1662, 0.0551], ["Si", 0.8337, 0.4995, 0.0546], ["Si", 0.9999, 0.8327, 0.0557], ["Si", 0.0, 0.3336, 0.0548], ["C", 0.1667, 0.5, 0.0689], ["C", 0.3333, 0.8333, 0.0689], ["C", 0.1667, 1.0, 0.0689], ["C", 0.3333, 0.3333, 0.0689], ["C", 0.5, 0.6667, 0.0689], ["C", 0.5, 0.1667, 0.0689], ["C", 0.6667, 0.5, 0.0689], ["C", 0.8333, 0.8333, 0.0689], ["C", 0.6667, 1.0, 0.0689], ["C", 0.8333, 0.3333, 0.0689], ["C", 0.0, 0.6667, 0.0689], ["C", 0.0, 0.1667, 0.0689], ["Si", 0.1667, 0.5, 0.1104], ["Si", 0.3333, 0.8333, 0.1104], ["Si", 0.1667, 1.0, 0.1104], ["Si", 0.3333, 0.3333, 0.1104], ["Si", 0.5, 0.6667, 0.1104], ["Si", 0.5, 0.1667, 0.1104], ["Si", 0.6667, 0.5, 0.1104], ["Si", 0.8333, 0.8333, 0.1104], ["Si", 0.6667, 1.0, 0.1104], ["Si", 0.8333, 0.3333, 0.1104], ["Si", 0.0, 0.6667, 0.1104], ["Si", 0.0, 0.1667, 0.1104], ["C", 0.1667, 0.6667, 0.1242], ["C", 0.3333, 0.0, 0.1242], ["C", 0.1667, 0.1667, 0.1242], ["C", 0.3333, 0.5, 0.1242], ["C", 0.5, 0.8333, 0.1242], ["C", 0.5, 0.3333, 0.1242], ["C", 0.6667, 0.6667, 0.1242], ["C", 0.8333, 0.0, 0.1242], ["C", 0.6667, 0.1667, 0.1242], ["C", 0.8333, 0.5, 0.1242], ["C", 0.0, 0.8333, 0.1242], ["C", 0.0, 0.3333, 0.1242], ["Si", 0.1667, 0.6667, 0.1655], ["Si", 0.3333, 0.0, 0.1655], ["Si", 0.1667, 0.1667, 0.1655], ["Si", 0.3333, 0.5, 0.1655], ["Si", 0.5, 0.8333, 0.1655], ["Si", 0.5, 0.3333, 0.1655], ["Si", 0.6667, 0.6667, 0.1655], ["Si", 0.8333, 0.0, 0.1655], ["Si", 0.6667, 0.1667, 0.1655], ["Si", 0.8333, 0.5, 0.1655], ["Si", 0.0, 0.8333, 0.1655], ["Si", 0.0, 0.3333, 0.1655], ["C", 1.0, 0.5, 0.1792], ["C", 0.1667, 0.8333, 0.1792], ["C", 0.0, 0.0, 0.1792], ["C", 0.1667, 0.3333, 0.1792], ["C", 0.3333, 0.6667, 0.1792], ["C", 0.3333, 0.1667, 0.1792], ["C", 0.5, 0.5, 0.1792], ["C", 0.6667, 0.8333, 0.1792], ["C", 0.5, 1.0, 0.1792], ["C", 0.6667, 0.3333, 0.1792], ["C", 0.8333, 0.6667, 0.1792], ["C", 0.8333, 0.1667, 0.1792], ["Si", 1.0, 0.5, 0.2207], ["Si", 0.1667, 0.8333, 0.2207], ["Si", 0.0, 0.0, 0.2207], ["Si", 0.1667, 0.3333, 0.2207], ["Si", 0.3333, 0.6667, 0.2207], ["Si", 0.3333, 0.1667, 0.2207], ["Si", 0.5, 0.5, 0.2207], ["Si", 0.6667, 0.8333, 0.2207], ["Si", 0.5, 1.0, 0.2207], ["Si", 0.6667, 0.3333, 0.2207], ["Si", 0.8333, 0.6667, 0.2207], ["Si", 0.8333, 0.1667, 0.2207], ["C", 0.1667, 0.6667, 0.2345], ["C", 0.3333, 0.0, 0.2345], ["C", 0.1667, 0.1667, 0.2345], ["C", 0.3333, 0.5, 0.2345], ["C", 0.5, 0.8333, 0.2345], ["C", 0.5, 0.3333, 0.2345], ["C", 0.6667, 0.6667, 0.2345], ["C", 0.8333, 0.0, 0.2345], ["C", 0.6667, 0.1667, 0.2345], ["C", 0.8333, 0.5, 0.2345], ["C", 0.0, 0.8333, 0.2345], ["C", 0.0, 0.3333, 0.2345], ["H", 0.1667, 0.6667, 0.258], ["H", 0.3333, 0.0, 0.258], ["H", 0.1667, 0.1667, 0.258], ["H", 0.3333, 0.5, 0.258], ["H", 0.5, 0.8333, 0.258], ["H", 0.5, 0.3333, 0.258], ["H", 0.6667, 0.6667, 0.258], ["H", 0.8333, 0.0, 0.258], ["H", 0.6667, 0.1667, 0.258], ["H", 0.8333, 0.5, 0.258], ["H", 0.0, 0.8333, 0.258], ["H", 0.0, 0.3333, 0.258], ["O", 0.1668, 0.3466, 0.6364], ["O", 0.8244, 0.0036, 0.7368], ["O", 0.3425, 0.0008, 0.6934], ["O", 0.1675, 0.6385, 0.6903], ["O", 0.1728, 0.6333, 0.9086], ["O", 0.2189, 0.7799, 0.8611], ["O", 0.458, 0.4707, 0.7507], ["Ta", 0.5072, 0.1727, 0.9378], ["O", 0.9052, 0.2486, 0.7588], ["Ta", 0.6666, 0.015, 0.6637], ["O", 0.8145, 0.4926, 0.6784], ["O", 0.843, 0.6828, 0.9644], ["Ta", 0.0436, 0.6391, 0.8804], ["O", 0.8846, 0.4619, 0.7279], ["O", 0.1774, 0.3244, 0.965], ["O", 0.3936, 0.5112, 0.8064], ["O", 0.3398, 0.9385, 0.7554], ["Ta", 0.2018, 0.768, 0.7742], ["O", 0.7999, 0.7422, 0.7322], ["Ta", 0.7143, 0.9695, 0.8231], ["O", 0.5606, 0.7448, 0.7488], ["O", 0.1302, 0.1987, 0.7961], ["O", 0.6192, 0.2585, 0.7809], ["Ge", 0.3232, 0.6486, 0.926], ["O", 0.32, 0.7864, 0.8061], ["Ta", 0.3993, 0.8951, 0.842], ["O", 0.4963, 0.0219, 0.9636], ["O", 0.1026, 0.9798, 0.8722], ["O", 0.6925, 0.86, 0.6356], ["O", 0.9079, 0.9182, 0.9167], ["Ta", 0.8616, 0.5695, 0.8135], ["O", 0.0076, 0.9939, 0.9667], ["O", 0.2272, 0.1746, 0.6894], ["O", 0.614, 0.1509, 0.7314], ["O", 0.8408, 0.9332, 0.8482], ["O", 0.4004, 0.2536, 0.8081], ["O", 0.8517, 0.0479, 0.7945], ["O", 0.1534, 0.2759, 0.7391], ["O", 0.7076, 0.1915, 0.6794], ["O", 0.1696, 0.6014, 0.7541], ["O", 0.5197, 0.4072, 0.6941], ["Ge", 0.0657, 0.5886, 0.7212], ["O", 0.4782, 0.4805, 0.9647], ["O", 0.6428, 0.3207, 0.9657], ["O", 0.4126, 0.0804, 0.851], ["O", 0.5692, 0.0408, 0.8147], ["O", 0.3295, 0.4942, 0.9151], ["Ge", 0.844, 0.3557, 0.6611], ["O", 0.6132, 0.7892, 0.8048], ["O", 0.9943, 0.4865, 0.6361], ["O", 0.3142, 0.6541, 0.9637], ["O", 0.3292, 0.1547, 0.6368], ["O", 0.6948, 0.7445, 0.8912], ["Ta", 0.9909, 0.8367, 0.9445], ["Ta", 0.2728, 0.3241, 0.8218], ["O", 0.677, 0.8346, 0.9628], ["Ta", 0.8885, 0.8378, 0.8758], ["Ta", 0.2156, 0.0202, 0.6667], ["O", 0.7023, 0.7046, 0.6812], ["Ta", 0.9654, 0.3311, 0.8627], ["O", 0.8718, 0.4533, 0.7858], ["O", 0.5632, 0.8877, 0.6954], ["O", 0.1762, 0.8636, 0.6378], ["O", 0.0723, 0.7522, 0.7349], ["O", 0.9016, 0.6869, 0.8543], ["O", 0.9958, 0.2757, 0.9018], ["Ge", 0.982, 0.8451, 0.7248], ["O", 0.1322, 0.3551, 0.8444], ["O", 0.1889, 0.1727, 0.9158], ["O", 0.8117, 0.1758, 0.8465], ["O", 0.9859, 0.7415, 0.9069], ["O", 0.039, 0.7372, 0.797], ["O", 0.8357, 0.1667, 0.9645], ["O", 0.1508, 0.8376, 0.9636], ["O", 0.7563, 0.056, 0.9139], ["O", 0.8281, 0.6899, 0.6366], ["O", 0.5207, 0.9926, 0.6363], ["Ta", 0.0007, 0.1285, 0.7616], ["O", 0.0122, 0.8787, 0.6861], ["O", 0.2985, 0.4646, 0.6926], ["O", 0.5434, 0.8712, 0.8565], ["O", 0.9925, 0.5142, 0.8432], ["O", 0.7161, 0.6004, 0.7947], ["Ta", 0.5534, 0.6142, 0.7795], ["O", 0.6843, 0.2385, 0.9171], ["Ta", 0.3274, 0.3466, 0.9379], ["Ta", 0.6834, 0.8693, 0.9216], ["O", 0.3463, 0.1801, 0.9645], ["O", 0.3236, 0.2798, 0.8594], ["O", 0.0039, 0.9907, 0.6371], ["O", 0.9122, 0.4429, 0.8937], ["O", 0.9644, 0.4487, 0.9599], ["Ta", 0.5511, 0.2229, 0.8187], ["O", 0.3098, 0.6422, 0.6377], ["O", 0.3798, 0.2018, 0.7372], ["O", 0.6812, 0.3536, 0.6366], ["O", 0.4829, 0.801, 0.9162], ["O", 0.6974, 0.3939, 0.8343], ["Ta", 0.7742, 0.3045, 0.7528], ["O", 0.4626, 0.3072, 0.9153], ["O", 0.8285, 0.1747, 0.6356], ["O", 0.9931, 0.3616, 0.6815], ["O", 0.5229, 0.4989, 0.6357], ["Ge", 0.8468, 0.8519, 0.6577], ["Ta", 0.8693, 0.2834, 0.9304], ["Ta", 0.3323, 0.3337, 0.718], ["O", 0.0559, 0.989, 0.7495], ["Ta", 0.6913, 0.8393, 0.7177], ["O", 0.3629, 0.0353, 0.9101], ["Ta", 0.655, 0.5108, 0.6661], ["Ta", 0.2803, 0.1261, 0.8862], ["O", 0.8228, 0.9764, 0.681], ["Ta", 0.1817, 0.488, 0.6652], ["Ge", 0.4256, 0.0737, 0.7282]]}, "definitions": "The barrier for holes is the channel's valence edge less the insulator's, and that for electrons is the insulator's conduction edge less the channel's. By our own rule, the glass's valence edge passes over one filled level for every 20 anions, which in oxides usually puts it 0.2 to 0.7 eV under the highest, and with nitrogen can put it further. Its conduction edge passes over up to as many empty levels that are spread over fewer than ten atoms.", "run_times": ["r²SCAN and HSE06 on the channel's crystal (8 atoms): 8 s on 16 vCPUs (Intel Xeon).", "melt, quench and vibrations of the glass with PET-MAD, 6 runs (102 atoms): 1,553 to 2,145 s each on 4 vCPUs (AMD EPYC).", "r²SCAN relaxation of the glass in the DFT code, 6 runs (102 atoms): 282 to 823 s each on 16 vCPUs (Intel Xeon).", "levels of the glass in the DFT code, once with HSE06 and twice with dielectric-dependent PBE0, 6 runs (102 atoms): 458 to 1,643 s each on 16 vCPUs (Intel Xeon).", "melt and quench of the insulator on the channel with PET-MAD, 10 runs (282 atoms): 891 to 1,731 s each on 16 vCPUs (AMD EPYC, Intel Xeon).", "r²SCAN relaxation of the stack in the DFT code, 10 runs (378 atoms): 292 to 641 s each on 16 vCPUs (Intel Xeon)."]}